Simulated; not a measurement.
{"material": "amorphous SiO₂/largely crystalline HfO₂ with an oxide layer of 50% In and 50% Li, at 3.6×10¹⁴ cations/cm²", "family": "thinner and thicker dipole layers between amorphous silica and largely crystalline hafnia", "design": {"dopant": "Li", "codopant": "In", "share": 50, "cations": 4}, "added_cations_1e14_per_cm2": {"In": 1.81, "Li": 1.81}, "method": "Learned potentials made this structure. NEP89 quenched the two films, and PET-MAD relaxed them, and then, with every mass set to 25 u, melted the middle of the stack at 5000 K, held it at 3200 K for 4.5 ps, cooled it to 1400 K in 9 ps and then to 100 K, and relaxed it. r²SCAN at 500 eV (PAW, Γ point, dipole correction) then relaxed it for up to 12 steps, towards 0.12 eV/Å. Atoms tagged 0 stayed where the potentials put them, and those tagged 2 moved as one body. The undoped stacks' and crystalline oxides' values were calculated beforehand in the DFT code, with the same PAW files. A threshold shift is the vacuum step of a blank, which is the same stack with a layer of HfO₂, less this stack's. The blank's layer has as many cations as this one. What HSE06 adds to the blank is taken from a blank with eight. No cell was tested for whether bonds still join the silica to the hafnia.", "check_against_measurements": "At this dose the method failed its check. With La, Al and Y, mean shifts from the blank were 0.165 V off, where predicting no shift gives 0.166, though the three came out in the measured order. From the stack with no layer, which wasn't the check's zero, they were 0.05 V off. The measured values were interpolated or scaled from other doses, and the other elements and quantities are unchecked at this one. No measured shift was compared for In. No measured shift was compared for Li.", "limits": "There is no silicon channel, gate metal or fixed charge, and the layer was put at the interface by hand. The potentials have no explicit long-range electrostatics. PET-MAD's energies favour large dipoles more than r²SCAN's do, so it probably exaggerates differences between layers. The slab's free faces can set its gap. The melt's height is fixed by an assumed volume for each oxide, which the added thickness mostly repeats.", "note": "This is one small glass. Its step scatters from glass to glass by 0.6 to 1.2 V, depending on the layer, so only the mean of many is a prediction. A state's shares are as the DFT code divides it among the atoms, and another division would give other shares.", "zero_of_the_shifts": "The blank only adds HfO₂ to HfO₂, which should shift nothing, yet its vacuum step lies 0.21 ± 0.05 V from that of the stack with no layer, for an unknown cause. So the zero of these shifts is unsure by about that much, and those from the blank were mostly more negative than the measured ones.", "threshold_shift_of_all_cells_V": {"mean": -0.477, "standard_error": 0.083, "cells": 128, "mean_from_the_stack_with_no_layer": -0.264}, "r2SCAN": {"vacuum_step_hafnia_less_silica_eV": -2.64, "slab_gap_eV": 3.093, "highest_filled_state_shares": {"O": 0.93, "Si": 0.05, "Hf": 0.0, "In": 0.0, "Li": 0.02}, "lowest_empty_state_shares": {"O": 0.4, "Si": 0.0, "Hf": 0.58, "In": 0.01, "Li": 0.0}, "threshold_shift_V": 0.938, "largest_force_left_eV_per_angstrom": 0.078, "dopants": {"In": {"effective_coordination_number": 4.13, "oxygen_bond_angstrom": 2.085, "share_of_its_oxygens_on_Si": 0.78, "share_of_its_oxygens_on_Hf": 0.33}, "Li": {"effective_coordination_number": 3.38, "oxygen_bond_angstrom": 1.926, "share_of_its_oxygens_on_Si": 0.71, "share_of_its_oxygens_on_Hf": 0.29}}, "Si_O_Si_bridges": 43, "oxygens_on_one_Si": 10, "O_O_bonds": 0}, "structure_from_the_learned_potentials": {"cell_angstrom": [10.5, 10.5, 27.0], "elements": "O Si Si O O Si Si O O Si O O Si O O O O O Si O O O O O O O O O Si O O Si O O O Si Si O O O Si O O O Si O O Si O O Si Si Si O Si O O O O Si O O Si Si Si O Si Si O O O O O O Hf O Hf Hf O O O O Hf Hf O Hf O O O O O O Hf Hf O O Hf Hf O O Hf O O Hf Hf O O O O Hf Hf O O Hf O O Hf O O O O O Hf O O Hf O Hf O Hf O O O O Hf O O O Hf O O O O Hf O O O In In Li O Li", "tags": "01110100000101101000111101010101000000001111011110100011100101011101100111221122212122111222121122112212222111121121112212121211122222121122112111111111", "positions_angstrom": [[0.079, 10.281, 7.66], [7.255, 8.744, 14.282], [7.258, 5.4, 10.862], [1.19, 3.578, 9.802], [1.404, 2.57, 7.456], [5.961, 3.652, 8.862], [5.028, 10.358, 7.024], [2.867, 2.865, 5.346], [10.083, 4.404, 7.679], [9.795, 4.608, 6.068], [2.537, 8.238, 8.428], [7.196, 4.087, 9.911], [1.362, 2.436, 5.834], [8.527, 8.352, 11.364], [6.246, 0.256, 10.927], [9.0, 10.304, 5.501], [1.921, 9.473, 12.618], [5.268, 10.115, 8.603], [1.043, 3.939, 8.256], [8.203, 4.44, 5.717], [8.469, 9.132, 8.914], [3.689, 8.102, 13.913], [0.067, 2.542, 11.91], [0.48, 9.147, 9.913], [4.459, 1.349, 6.72], [9.994, 0.133, 12.654], [0.972, 0.906, 5.444], [6.212, 7.503, 14.24], [0.024, 10.211, 6.022], [1.221, 4.887, 12.054], [4.045, 9.175, 6.491], [6.628, 0.838, 12.383], [6.815, 3.069, 7.5], [0.403, 8.743, 5.501], [2.076, 5.134, 7.861], [9.358, 0.05, 8.712], [3.682, 5.298, 8.083], [0.218, 3.483, 5.307], [10.279, 6.094, 5.618], [7.656, 1.917, 5.381], [3.189, 8.53, 12.401], [0.124, 7.195, 12.406], [7.749, 6.494, 9.744], [2.769, 2.804, 11.88], [0.621, 7.326, 6.241], [4.134, 9.258, 11.256], [5.462, 1.87, 12.849], [5.333, 9.654, 10.186], [6.186, 8.295, 10.094], [2.228, 7.192, 6.03], [9.011, 7.27, 12.461], [4.264, 2.882, 6.192], [7.805, 0.562, 6.246], [8.265, 0.832, 7.791], [9.522, 1.312, 11.659], [5.18, 2.472, 9.608], [4.821, 5.026, 9.314], [6.435, 10.212, 6.242], [4.238, 3.925, 7.449], [1.298, 6.41, 11.569], [4.31, 6.599, 7.329], [1.062, 6.557, 9.994], [3.308, 7.849, 7.039], [1.346, 3.407, 11.407], [1.055, 7.95, 9.086], [9.526, 0.93, 10.074], [7.058, 3.302, 5.929], [7.78, 8.118, 9.935], [2.746, 7.06, 11.845], [5.545, 3.432, 5.312], [0.199, 7.421, 7.826], [8.015, 1.686, 12.174], [1.903, 3.721, 17.019], [5.087, 5.91, 15.967], [4.424, 4.021, 20.167], [0.542, 4.024, 21.641], [6.212, 9.184, 17.598], [3.813, 7.674, 15.828], [5.839, 5.776, 19.684], [3.31, 5.771, 19.879], [2.984, 0.52, 21.689], [9.966, 3.98, 18.052], [7.087, 2.27, 21.267], [0.689, 5.65, 17.342], [8.561, 5.771, 19.879], [7.088, 9.27, 21.267], [9.985, 5.361, 15.882], [9.86, 0.492, 18.033], [7.237, 4.159, 17.549], [8.233, 7.519, 21.691], [5.793, 4.024, 21.639], [5.837, 2.274, 19.682], [3.684, 4.283, 16.183], [1.839, 9.268, 21.269], [8.268, 5.83, 12.139], [9.912, 2.234, 15.989], [1.838, 5.77, 21.27], [4.425, 7.521, 20.168], [6.849, 10.057, 13.398], [7.41, 4.662, 14.721], [1.838, 2.27, 21.267], [0.542, 0.524, 21.64], [4.705, 4.113, 17.979], [9.676, 4.021, 20.167], [9.674, 7.522, 20.167], [0.542, 7.525, 21.643], [0.588, 2.275, 19.684], [8.646, 7.99, 13.86], [10.319, 9.949, 15.74], [5.899, 5.504, 13.94], [6.19, 5.919, 17.701], [3.311, 9.27, 19.879], [2.494, 6.109, 16.378], [8.623, 3.908, 16.093], [8.234, 0.52, 21.69], [4.267, 4.294, 14.235], [8.606, 0.563, 16.356], [5.915, 5.107, 11.873], [2.983, 7.518, 21.692], [3.31, 2.273, 19.878], [0.015, 7.52, 17.856], [8.56, 9.272, 19.879], [3.481, 0.407, 16.416], [2.984, 4.02, 21.693], [2.376, 8.978, 16.447], [9.674, 0.522, 20.166], [4.724, 0.566, 18.083], [6.012, 2.254, 17.531], [7.224, 0.463, 17.845], [4.423, 0.522, 20.166], [5.792, 0.525, 21.64], [0.589, 5.775, 19.685], [8.56, 2.272, 19.877], [5.792, 7.524, 21.642], [0.703, 9.373, 17.484], [0.589, 9.274, 19.683], [4.7, 7.556, 17.97], [4.89, 9.428, 16.062], [7.089, 5.77, 21.269], [5.839, 9.274, 19.684], [7.308, 7.498, 17.686], [7.522, 9.403, 15.775], [8.234, 4.02, 21.692], [0.66, 2.286, 17.587], [7.372, 2.123, 15.971], [4.465, 2.278, 16.181], [2.523, 1.093, 14.812], [0.964, 0.041, 14.054], [4.727, 3.245, 11.423], [3.784, 2.202, 13.804], [1.915, 0.683, 17.661], [0.304, 9.248, 11.636]]}, "structure_after_r2SCAN": {"cell_angstrom": [10.5, 10.5, 27.0], "elements": "O Si Si O O Si Si O O Si O O Si O O O O O Si O O O O O O O O O Si O O Si O O O Si Si O O O Si O O O Si O O Si O O Si Si Si O Si O O O O Si O O Si Si Si O Si Si O O O O O O Hf O Hf Hf O O O O Hf Hf O Hf O O O O O O Hf Hf O O Hf Hf O O Hf O O Hf Hf O O O O Hf Hf O O Hf O O Hf O O O O O Hf O O Hf O Hf O Hf O O O O Hf O O O Hf O O O O Hf O O O In In Li O Li", "tags": "01110100000101101000111101010101000000001111011110100011100101011101100111221122212122111222121122112212222111121121112212121211122222121122112111111111", "positions_angstrom": [[0.079, 10.281, 7.66], [7.413, 9.054, 14.165], [7.329, 5.504, 10.786], [1.195, 3.632, 9.811], [1.404, 2.57, 7.456], [5.987, 3.642, 8.838], [5.028, 10.358, 7.024], [2.867, 2.865, 5.346], [10.083, 4.404, 7.679], [9.795, 4.608, 6.068], [2.537, 8.238, 8.428], [7.208, 4.177, 9.861], [1.362, 2.436, 5.834], [8.604, 8.442, 11.325], [6.33, 0.38, 10.85], [9.0, 10.304, 5.501], [1.918, 9.653, 12.511], [5.268, 10.115, 8.603], [1.043, 3.939, 8.256], [8.203, 4.44, 5.717], [8.46, 9.164, 8.881], [3.786, 8.39, 13.789], [0.163, 2.619, 11.929], [0.473, 9.154, 9.899], [4.459, 1.349, 6.72], [9.972, 0.288, 12.653], [0.972, 0.906, 5.444], [6.293, 7.873, 14.175], [0.024, 10.211, 6.022], [1.308, 4.988, 12.076], [4.045, 9.175, 6.491], [6.691, 1.087, 12.248], [6.815, 3.069, 7.5], [0.403, 8.743, 5.501], [2.076, 5.134, 7.861], [9.358, 0.05, 8.712], [3.682, 5.298, 8.083], [0.218, 3.483, 5.307], [10.279, 6.094, 5.618], [7.656, 1.917, 5.381], [3.2, 8.729, 12.305], [0.195, 7.285, 12.415], [7.788, 6.586, 9.669], [2.841, 2.936, 11.862], [0.621, 7.326, 6.241], [4.138, 9.448, 11.177], [5.538, 2.119, 12.71], [5.39, 9.761, 10.178], [6.224, 8.38, 10.207], [2.228, 7.192, 6.03], [9.091, 7.382, 12.432], [4.264, 2.882, 6.192], [7.805, 0.562, 6.246], [8.265, 0.832, 7.791], [9.564, 1.443, 11.597], [5.212, 2.5, 9.62], [4.746, 5.028, 9.362], [6.435, 10.212, 6.242], [4.238, 3.925, 7.449], [1.359, 6.511, 11.57], [4.31, 6.599, 7.329], [1.092, 6.584, 9.999], [3.308, 7.849, 7.039], [1.409, 3.517, 11.404], [1.056, 7.965, 9.075], [9.587, 0.976, 10.043], [7.058, 3.302, 5.929], [7.799, 8.192, 9.935], [2.783, 7.226, 11.817], [5.545, 3.432, 5.312], [0.199, 7.421, 7.826], [8.073, 1.935, 12.022], [2.129, 4.112, 16.809], [5.29, 6.249, 15.811], [4.739, 4.435, 19.968], [0.858, 4.438, 21.443], [6.477, 9.583, 17.396], [4.064, 8.041, 15.683], [6.155, 6.19, 19.486], [3.625, 6.185, 19.68], [3.299, 0.934, 21.491], [10.226, 4.38, 17.848], [7.403, 2.684, 21.069], [0.926, 6.059, 17.134], [8.876, 6.185, 19.681], [7.404, 9.684, 21.069], [10.23, 5.76, 15.672], [10.123, 0.909, 17.841], [7.521, 4.547, 17.394], [8.548, 7.933, 21.493], [6.108, 4.438, 21.441], [6.152, 2.688, 19.483], [3.906, 4.653, 16.016], [2.154, 9.682, 21.07], [8.338, 5.95, 12.077], [10.168, 2.618, 15.779], [2.154, 6.184, 21.071], [4.741, 7.935, 19.97], [6.98, 10.346, 13.289], [7.58, 5.079, 14.645], [2.154, 2.684, 21.069], [0.858, 0.938, 21.442], [4.977, 4.498, 17.798], [9.991, 4.435, 19.969], [9.99, 7.936, 19.969], [0.857, 7.939, 21.445], [0.903, 2.689, 19.485], [8.736, 8.159, 13.802], [10.557, 10.315, 15.582], [6.072, 5.859, 13.801], [6.463, 6.298, 17.493], [3.626, 9.684, 19.681], [2.731, 6.502, 16.24], [8.884, 4.298, 15.918], [8.549, 0.934, 21.491], [4.451, 4.643, 14.068], [8.858, 0.948, 16.156], [5.983, 5.334, 11.778], [3.299, 7.932, 21.493], [3.625, 2.687, 19.68], [0.261, 7.922, 17.692], [8.876, 9.686, 19.681], [3.729, 0.785, 16.233], [3.3, 4.434, 21.494], [2.648, 9.357, 16.334], [9.99, 0.936, 19.968], [5.006, 0.953, 17.887], [6.274, 2.65, 17.328], [7.501, 0.866, 17.653], [4.739, 0.936, 19.968], [6.107, 0.939, 21.442], [0.905, 6.189, 19.486], [8.876, 2.686, 19.679], [6.107, 7.938, 21.444], [0.964, 9.772, 17.294], [0.904, 9.688, 19.485], [4.987, 7.955, 17.787], [5.134, 9.818, 15.874], [7.404, 6.184, 21.07], [6.154, 9.688, 19.486], [7.563, 7.882, 17.479], [7.763, 9.774, 15.615], [8.55, 4.434, 21.493], [0.91, 2.676, 17.384], [7.624, 2.52, 15.78], [4.701, 2.66, 16.008], [2.71, 1.405, 14.638], [1.121, 0.431, 13.85], [4.741, 3.53, 11.316], [3.885, 2.514, 13.636], [2.176, 1.094, 17.475], [0.267, 9.367, 11.617]]}, "run_times": ["melt and quench of 2 cells with the learned potential PET-MAD, 64 runs (152 atoms): 3,425 to 6,943 s each on 4 vCPUs (AMD EPYC, Intel Xeon).", "r²SCAN relaxation, 128 runs (152 atoms): 103 to 882 s each on 16 vCPUs (AMD EPYC, Intel Xeon).", "HSE06 single point, 4 runs (152 atoms): 341 to 690 s each on 16 vCPUs (AMD EPYC, Intel Xeon)."]}